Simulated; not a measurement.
{"formula": "TaW3", "space_group": "R-3m", "property": "electric field gradients and quadrupole couplings", "method": {"name": "r²SCAN", "program": "dft", "known_error": "In our tests on 74 crystals, 83 quadrupole couplings of various elements lay typically 10% from the measured ones, and within 25% four times in five, though small ones can be far off."}, "notes": ["The gradients are for atoms at rest. Vzz is the tensor's principal value of largest size. A coupling is the size of eQVzz/h, for the isotope's tabulated quadrupole moment Q (Stone, IAEA, INDC(NDS)-0833, 2021).", "Spin–orbit coupling is left out, which can move the gradients at and beside Ta and W. In our tests it moved some heavy elements' by next to nothing, and Bi's in Bi₂Se₃ by over half.", "We haven't compared a gradient at W with measurement, so the known error doesn't cover it."], "caution": "Some of these results are doubtful; see the notes after them.", "structure": {"cell": {"a": 9.03, "c": 2.771}, "sites": [["Ta", "3a", 0, 0, 0], ["W", "9e", 0.5, 0, 0]], "relaxed_in": "r²SCAN", "starting_structure": "a calculated one from the Alexandria database"}, "values": {"sites": {"Ta": {"Vzz_1e21_V_per_m2": 7.04, "asymmetry": 0.0, "Vzz_axis": "along c (towards a neighbouring Ta)", "isotope": "181Ta", "quadrupole_coupling_size_MHz": 540, "highest_NQR_line_MHz": 116}, "W": {"Vzz_1e21_V_per_m2": 5.57, "asymmetry": 0.88}}}, "ground_state": {"method": "r²SCAN", "program": "dft", "energy_above_hull_meV_per_atom": 21, "magnetic_order": "none"}, "notes_on_the_results": {"notes": ["By Löwdin's projections, Ta's d orbitals hold 4.16 electrons, and dxy + dx²−y² − (dxz + dyz)/2 − dz² is −0.05, with z along the axis of Vzz. These counts move charge from anions to cations, so they compare only between sites with like neighbours, and to about 0.03 electron. A positive imbalance makes Vzz more positive, but uneven p orbitals, which aren't counted, often outweigh it.", "At W, a coarser mesh of k-points may change the gradient by up to a quarter, or by 0.04 × 10²¹ V/m² where it is small.", "Where the asymmetry is near 1, Vzz's sign and axis say little.", "The remaining notes are on the crystal's structure and ground state.", "Another structure of this formula, one from OQMD in space group Immm, lies 16 meV per atom below the crystal."]}, "run_times": {"this_property": ["r²SCAN single point with electric field gradients (4 atoms, 16,000 k-points): 14 s on 16 vCPUs (AMD EPYC).", "r²SCAN single point with electric field gradients (4 atoms, 5,832 k-points): 15 s on 4 vCPUs (AMD EPYC).", "r²SCAN single point (4 atoms, 3,456 k-points): 25 s on 4 vCPUs (AMD EPYC).", "Together these used 6.4 vCPU-minutes."]}}